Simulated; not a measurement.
{"formula": "SnH4", "space_group": "C2/c", "property": "refractive index and optical absorption", "method": {"name": "r²SCAN+rVV10 by independent particles, moved to HSE06's gap, without excitons, local fields, phonons or spin–orbit coupling", "program": "dft", "known_error": "In our tests on three crystals of molecules or rare-gas atoms the refractive index was 6 to 9% too high, partly because their relaxed cells are denser than the measured ones."}, "notes": ["The onsets rest on HSE06's gap, which is too narrow in such crystals, and leave out excitons, which lower a real edge and so take back much of that error, or reverse it. In our two tests, that gap lay 0.3 and 0.4 eV above the measured edge of absorption.", "Coordinates of k are in the reciprocal axes of the conventional cell.", "The remaining notes are on the crystal's structure and ground state.", "A real form can lie above another if it is made at high pressure or temperature. DFT can also misrank two forms, as r²SCAN puts rutile above anatase, and hcp Co above bcc.", "In a crystal of molecules, the gap in r²SCAN+rVV10 was typically 35 to 45% narrower than by G₀W₀ in our tests."], "structure": {"cell": {"a": 8.839, "b": 4.413, "c": 8.859, "beta": 121.92}, "sites": [["Sn", "4e", 0, 0.0444, 0.25], ["H", "8f", 0.0472, 0.2694, 0.4268], ["H", "8f", 0.1798, 0.1797, 0.8055]], "relaxed_in": "r²SCAN+rVV10", "starting_structure": "a measured one, of the deuterated compound, from the Crystallography Open Database"}, "values": {"refractive_index_at_long_wavelengths": 1.71, "electronic_permittivity": 2.91, "refractive_index_at_589_nm": 1.74, "refractive_index_at_589_nm_by_polarisation": {"along b": 1.73, "at 54° from c": 1.73, "at 23° from a": 1.75}, "birefringence_at_long_wavelengths": 0.016, "birefringence_at_589_nm": 0.018, "abbe_number": 31, "onset_of_direct_absorption_at_1_per_μm_eV": 6.34, "onset_above_band_gap_eV": 0.5, "onset_of_direct_absorption_at_10_per_μm_eV": 6.77, "direct_absorption_at_589_nm_per_μm": 0, "efficiency_of_an_ideal_solar_cell_0.5_μm_thick_by_direct_absorption_percent": 0.0}, "ground_state": {"method": "r²SCAN+rVV10", "program": "dft", "energy_above_hull_meV_per_atom": 259, "magnetic_order": "none"}, "notes_on_the_results": {"notes": ["Every transition is moved up by 0.74 eV, which makes the least direct gap 6.23 eV, as in HSE06. The band gap in HSE06 is 5.84 eV, and without phonons nothing is absorbed between the two.", "The transition across r²SCAN+rVV10's least direct gap, at a point near k = (0.34, 0.44, −0.25), is weak: its Kane energy 2|p|²/m is 0.24 eV, as a mean over polarisations. The first transition at that point whose mean Kane energy is 1 eV or more lies 0.73 eV higher.", "Some polarisation reaches 1 per μm at 6.26 eV, and at 6.41 eV all of them do, a spread of 0.16 eV. The first polarisation lies along c and the last along b, 90° apart.", "Up to 13 eV, the mean ε₂, smoothed by 0.1 eV, has a peak of 7.9 at 7.5 eV.", "The remaining notes are on the crystal's structure and ground state.", "Another structure of this formula, one from the Materials Project in space group Cmcm, lies 53 meV per atom below the crystal."]}, "run_times": {"this_property": ["HSE06 single point with band energies (10 atoms, 50 k-points, bands at 7 k-points): 9 s on 16 vCPUs (Intel Xeon).", "r²SCAN+rVV10 single point with independent-particle optics (10 atoms, 128 k-points, 64-point k-mesh for the optics, 50 bands, k·p interpolation between the k-points): 20 s on 4 vCPUs (Intel Xeon).", "r²SCAN+rVV10 single point with independent-particle optics (10 atoms, 128 k-points, 1 k-point for the optics, 20 empty bands): 14 s on 4 vCPUs (Intel Xeon).", "Together these used 4.7 vCPU-minutes."]}}